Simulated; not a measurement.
{"reaction": "Ta(NEt)H3 → Ta(NEt)H2 + H", "what": "Loss of H from (ethylimido)trihydridotantalum as a radical, in the gas", "ligands": {"NEt": "ethylimido"}, "about": "Each species is calculated as one uncharged molecule in vacuum, in its lowest form found, whatever its form in a real solid, liquid or vapour. Molecules are chosen to fill series, and some have never been made.", "series": ["Loss of X from Ta(NEt)X3 as a radical, in the gas", "Loss of H from TaH3Z (Z doubly bound) as a radical, in the gas"], "method": {"program": "The DFT code, in Gaussian basis sets, with all electrons and scalar relativity (X2C).", "structures": "Shapes, conformers and spins were searched with the learned potential OrbMol-v2. The lowest few of each spin were then relaxed in PBE0-D3(BJ), which also gave the harmonic vibrations. That used x2c-TZVPPall on C and H, and the energies' basis on other atoms.", "energies": "Single points on those structures, each with a search for lower electronic states, in x2c-TZVPPall (quadruple zeta from K on) with added diffuse functions, and with no counterpoise correction. Open shells are unrestricted, and so is a singlet where that lowers it. Each species has the spin that is lowest in ωB97M-V, which is the main method. ωB97M(2) is a double hybrid. Its second-order term can fail badly for a partly filled d shell, above all in the first row.", "CCSD(T)": "On restricted Hartree–Fock orbitals, in x2c-TZVPPall, plus MP2's change on going to x2c-QZVPPall with added diffuse functions. Hf to Hg instead have cc-pwCVTZ-PP and cc-pwCVQZ-PP, with core potentials. The valence is correlated, with any shells just under it, and the rest is frozen. It isn't extrapolated to a complete basis.", "thermal_terms": "An ideal gas at 1 bar, of rigid rotors with PBE0-D3(BJ)'s unscaled harmonic vibrations. The entropy of modes under about 100 cm⁻¹ is damped by Grimme's formula. Only one conformer counts, so entropies and free energies of floppy molecules are rough. All the methods share these terms, and the spin–orbit shift.", "charges_and_bond_orders": "Intrinsic charges and spin populations come from the DFT code's own form of intrinsic atomic orbitals, and bond orders are Wiberg–Mayer indices in similar orbitals.", "spin_orbit_coupling": "Its shift is that of self-consistent two-component PBE0, in a triple-zeta basis with spin–orbit core potentials on heavy atoms. A light degenerate radical has its first-order lowering instead, and a free F, Cl or Br atom has its hydride's shift plus that lowering (an atom's from the DFT code's built-in PBE atom)."}, "check_against_measurements": "This reaction counts as unchecked, as the check had too few cases like it. On 30 measured transition metals' bond enthalpies (nearly all to F, Cl or methyl, and none of them to Zr or Hf), ωB97M-V is off by a mean of 18 kJ/mol (4.8%), and passes the marks that were set beforehand.", "check_of_the_search": "Of 139 random reactions that were searched again, with 2.5 times the effort and other random starts, 0 of 263 species and 2 of 32 saddles came out over 4 kJ/mol lower. The largest fall in a barrier was 41 kJ/mol (13%). The reaction enthalpies moved by a mean of 0.1 kJ/mol (0.04%). That leaves out 1 whose repeat hadn't ended.", "products_less_reactants": {"enthalpy_at_298_K_kJ_per_mol": {"ωB97M-V": 335.9, "PBE0-D3(BJ)": 323.5, "r²SCAN-D4": 327.0, "ωB97M(2)": 337.7, "CCSD(T)": 337.7}, "agreement": "The 5 values agree on its sign. They span 14 kJ/mol, or 4% of ωB97M-V's.", "its_parts_kJ_per_mol": {"ωB97M-V electronic energy": 351.5, "spin–orbit shift": -1.0, "PBE0-D3(BJ) zero-point energy": -20.2, "heating to 298 K": 5.7}, "PBE0-D3(BJ)_entropy_at_298_K_J_per_mol_K": 117, "ωB97M-V_Gibbs_energy_at_1_bar_kJ_per_mol": {"298 K": 301, "500 K": 276, "700 K": 252}, "D3(BJ)_dispersion's_part_of_PBE0's_value_kJ_per_mol": 1.7}, "the_broken_bond_in_PBE0-D3(BJ)": {"ligand": "H", "distances_Å": {"Ta–H": 1.781}, "bond_order": 0.87, "relaxed_force_constant_N_per_m": 194, "ligand's_intrinsic_charge_e": -0.31, "ligand's_Bader_charge_e": -0.51, "electronic_energy_to_part_the_unrelaxed_fragments_kJ_per_mol": 341, "their_relaxation_afterwards_kJ_per_mol": {"the rest": -2, "the ligand": 0}}, "ceilings_on_the_rate": {"method": "A rough ceiling, as no path was searched: the equilibrium constant, times the rate at which the two products would rejoin if every collision of hard spheres 5 Å across did so, and at most kT/h. A barrier to rejoining, a change of spin or the need to line up makes the real rate lower, perhaps by powers of ten. It's the forward rate alone, in the high-pressure limit, so a small molecule at a reactor's pressure can be far slower, and a surface far faster. The rates aren't checked against measurements, and an error of 10 kJ/mol changes one 8-fold at 300 °C. The methods share their entropies, whose error can be tenfold too, and isn't in the spread.", "200 °C": {"log10_of_the_rate_per_s": {"ωB97M-V": -20.3, "PBE0-D3(BJ)": -18.9, "r²SCAN-D4": -19.3, "ωB97M(2)": -20.5, "CCSD(T)": -20.5}, "spread_across_methods_in_powers_of_ten": 1.6, "in_ωB97M-V": {"set_by": "the products' parting", "ΔH_kJ_per_mol": 338, "log10_of_the_prefactor_of_exp(−ΔH/RT)_per_s": 17.0}}, "300 °C": {"log10_of_the_rate_per_s": {"ωB97M-V": -13.8, "PBE0-D3(BJ)": -12.7, "r²SCAN-D4": -13.0, "ωB97M(2)": -14.0, "CCSD(T)": -14.0}, "spread_across_methods_in_powers_of_ten": 1.3, "in_ωB97M-V": {"set_by": "the products' parting", "ΔH_kJ_per_mol": 339, "log10_of_the_prefactor_of_exp(−ΔH/RT)_per_s": 17.0}}, "400 °C": {"log10_of_the_rate_per_s": {"ωB97M-V": -9.3, "PBE0-D3(BJ)": -8.3, "r²SCAN-D4": -8.6, "ωB97M(2)": -9.4, "CCSD(T)": -9.4}, "spread_across_methods_in_powers_of_ten": 1.1, "in_ωB97M-V": {"set_by": "the products' parting", "ΔH_kJ_per_mol": 339, "log10_of_the_prefactor_of_exp(−ΔH/RT)_per_s": 17.0}}}, "species": [{"species": "Ta(NEt)H3", "name": "(ethylimido)trihydridotantalum", "formula": "C2H8NTa", "spin": "singlet", "starts_relaxed": {"by the learned potential": 24, "by DFT, until clearly higher": 2}, "in_PBE0-D3(BJ)": {"bonds_to_the_centre": [{"ligand": "NEt", "count": 1, "distances_Å": {"Ta–N": 1.733}, "bond_order": 2.31, "relaxed_force_constant_N_per_m": 840, "ligand's_intrinsic_charge_e": -0.23}, {"ligand": "H", "count": 3, "distances_Å": {"Ta–H": 1.78}, "bond_order": 0.87, "relaxed_force_constant_N_per_m": 194, "ligand's_intrinsic_charge_e": -0.31}], "angles_degrees": {"H–Ta–H": [116], "H–Ta–N": [102]}, "centre's_charge_e": {"intrinsic": 1.16, "Bader": 2.24}, "dipole_moment_D": 0.29, "highest_filled_level_eV": -7.75, "orbital_gap_eV": 5.93, "zero_point_energy_kJ_per_mol": 237.7, "entropy_at_298_K_J_per_mol_K": 348, "strongest_harmonic_infrared_bands_[cm⁻¹,km/mol]": [[688, 110], [737, 111], [1383, 141], [1826, 717], [1856, 183]], "atoms_Å": "Ta 0.000 0.000 0.000; C 2.516 -0.328 3.051; C 2.368 0.718 1.959; N 1.302 0.413 1.067; H 1.601 -0.401 3.639; H 2.724 -1.307 2.617; H 3.337 -0.064 3.720; H 3.298 0.798 1.386; H 2.186 1.702 2.404; H 0.242 1.147 -1.340; H 0.355 -1.706 -0.368; H -1.425 0.293 1.027"}}, {"species": "Ta(NEt)H2", "name": "(ethylimido)dihydridotantalum", "formula": "C2H7NTa", "spin": "doublet", "⟨S²⟩_in_ωB97M-V": 0.755, "starts_relaxed": {"by the learned potential": 32, "by DFT, until clearly higher": 3}, "in_PBE0-D3(BJ)": {"bonds_to_the_centre": [{"ligand": "NEt", "count": 1, "distances_Å": {"Ta–N": 1.735}, "bond_order": 2.32, "relaxed_force_constant_N_per_m": 823, "ligand's_intrinsic_charge_e": -0.26}, {"ligand": "H", "count": 2, "distances_Å": {"Ta–H": 1.784}, "bond_order": 0.86, "relaxed_force_constant_N_per_m": 186, "ligand's_intrinsic_charge_e": -0.32}], "angles_degrees": {"H–Ta–H": [121], "H–Ta–N": [103]}, "centre's_charge_e": {"intrinsic": 0.89, "Bader": 1.78}, "centre's_intrinsic_spin_population": 1.12, "dipole_moment_D": 1.34, "highest_filled_level_eV": -5.42, "orbital_gap_eV": 3.58, "zero_point_energy_kJ_per_mol": 217.5, "entropy_at_298_K_J_per_mol_K": 350, "strongest_harmonic_infrared_bands_[cm⁻¹,km/mol]": [[1354, 82], [1380, 136], [1799, 370], [1820, 170], [3135, 48]], "atoms_Å": "Ta 0.000 0.000 0.000; C -1.767 2.930 -1.944; C -1.723 1.436 -2.220; N -0.954 0.736 -1.249; H -0.760 3.349 -1.954; H -2.208 3.126 -0.966; H -2.363 3.440 -2.703; H -2.741 1.029 -2.231; H -1.299 1.252 -3.213; H -1.034 0.149 1.446; H 1.553 0.873 -0.101"}}, {"species": "H", "name": "hydrogen atom", "formula": "H", "smiles": "[H]", "spin": "doublet", "⟨S²⟩_in_ωB97M-V": 0.75}], "run_times": ["search over shapes, conformers and spins, with the learned potential OrbMol-v2, 2 runs (11 to 12 atoms): 42 to 67 s each on 4 vCPUs (AMD EPYC, Intel Xeon).", "PBE0-D3(BJ) relaxations and vibrations, in the DFT code, 3 runs (1 to 12 atoms): 4 to 758 s each on 4 vCPUs (AMD EPYC, Intel Xeon).", "single points in four functionals, with PBE0's charges and bond orders, in the DFT code, 3 runs (1 to 12 atoms): 7 to 243 s each on 4 vCPUs (AMD EPYC, Intel Xeon).", "PBE0 single points without and with spin–orbit coupling, in the DFT code, 3 runs (1 to 12 atoms): 3 to 57 s each on 4 vCPUs (AMD EPYC).", "CCSD(T) in a triple-zeta basis, and MP2 in a quadruple-zeta one, in the DFT code, 2 runs (11 to 12 atoms): 67 to 288 s each on 16 vCPUs (AMD EPYC).", "CCSD(T) in a triple-zeta basis, and MP2 in a quadruple-zeta one, in the DFT code (1 atoms): 2 s on 4 vCPUs (AMD EPYC).", "PBE0-D3(BJ) single points of the two unrelaxed fragments, in the DFT code (11 atoms): 19 s on 4 vCPUs (AMD EPYC)."]}